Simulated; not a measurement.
{"formula": "Ag3AsS3", "space_group": "R3c", "property": "orbital make-up of the electronic states", "method": {"name": "r²SCAN, with Löwdin's projections of the states", "program": "our DFT code", "known_error": "In our tests on 61 crystals, our DFT code and VASP agreed within 0.05 eV on a centre and 1 point on a share nine times in ten, but another choice of orbitals often changes a share by 10 to 60% of itself, and typically moves a centre by 0.1 eV, or by 0.3 for an early metal's d and 0.7 for a metal's p."}, "notes": ["Our DFT code projects the states on free atoms' orbitals, made orthogonal by Löwdin's method, and our own script averages over energy, so counts and shares are approximate.", "A shell's centre is the mean energy of the middle 80% of its filled states, over all its element's atoms, and its marks are the means around their 10% and 90% points. Its count includes its share of the bonds, so a formally empty shell has one too.", "Energies are from the valence-band top, and states are counted down to −12 eV, or −17 for As 4s, As 4p and S 3p. A shell may have gaps between its marks, so its centre is a mean and needn't be a level. Weight in a distant band can pull a mark far out, and the centre too.", "The shares of the highest filled and the lowest empty state are means over any states that are degenerate with them. Those within 0.3 eV can differ, since a flatter band nearby can outweigh that state.", "The rest of the states lies in shells that aren't named, such as most elements' outer s, or in no orbital, as between the atoms. At the lowest empty state it is so large that the named shells are a poor description. Most metals' empty p shells aren't projected on, so their neighbours' counts and shares take in part of that weight.", "The remaining notes are on the crystal's structure and ground state.", "r²SCAN puts Cu's and Ag's filled d levels too high, so such a compound's gap is typically 0.6 to 1.1 eV too narrow, and can close."], "caution": "The crystal's structure or ground state is in some doubt; see the notes after the results.", "structure": {"cell": {"a": 10.733, "c": 9.138}, "sites": [["Ag", "18b", -0.0374, 0.3757, 0], ["As", "6a", 0, 0, 0.3829], ["S", "18b", 0.1159, 0.2155, 0.5026]], "relaxed_in": "r²SCAN", "starting_structure": "a calculated one from the Materials Project"}, "values": {"filled_shells": {"Ag 4d": {"electrons_per_atom": 9.8, "centre_eV": -3.92, "lower_mark_eV": -5.3, "upper_mark_eV": -2.4}, "As 4s": {"electrons_per_atom": 1.8, "centre_eV": -11.12, "lower_mark_eV": -15.4, "upper_mark_eV": -3.1}, "As 4p": {"electrons_per_atom": 2.8, "centre_eV": null, "lower_mark_eV": null, "upper_mark_eV": -1.7}, "S 3p": {"electrons_per_atom": 4.7, "centre_eV": -3.72, "lower_mark_eV": -6.5, "upper_mark_eV": -1.2}}, "shares_within_0.3_eV_of_the_valence_band_top_percent": {"S 3p": 62, "Ag 4d": 22, "As 4p": 3, "As 4s": 1, "the rest": 12}, "shares_within_0.3_eV_of_the_conduction_band_bottom_percent": {"As 4p": 28, "S 3p": 25, "Ag 4d": 4, "As 4s": 4, "the rest": 38}, "shares_of_the_highest_filled_state_percent": {"S 3p": 62, "Ag 4d": 21, "As 4p": 3, "As 4s": 1, "the rest": 13}, "shares_of_the_lowest_empty_state_percent": {"As 4p": 29, "S 3p": 23, "Ag 4d": 5, "As 4s": 3, "the rest": 40}}, "ground_state": {"method": "r²SCAN", "program": "our DFT code", "energy_above_hull_meV_per_atom": 0, "magnetic_order": "none"}, "notes_on_the_results": {"notes": ["Part of As 4p lies far down, among the s bands, which pull its lower mark down to −12.4 eV, and can pull its centre too, which comes out at −5.15 eV, so neither is given as a value.", "The remaining notes are on the crystal's structure and ground state.", "The crystal's relaxation moved far from the starting structure."]}, "run_times": {"this_property": ["Our DFT code, r²SCAN single point with density of states (14 atoms, 4×4×4 k-mesh, 9×9×9 k-mesh for the density of states): 25 s on 16 vCPUs (AMD EPYC)."]}}